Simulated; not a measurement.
{"step": "HfCl4* + H* → HfCl3* + HCl*", "face": "HfN(100)", "about": "Part of a network of reactions for the thermal atomic layer deposition of HfN on itself. The slab was cut from the crystal at rev-vdW-DF2's lattice (a = 4.529 Å), and is 6.9 Å thick, with its lowest 50% of atoms held and Hf and N outermost. In rev-vdW-DF2 it had the lowest surface energy of 6 endings with the film's own formula, of 6 low-index faces that aren't polar, each in its smallest cell. In rev-vdW-DF2's tests of this slab with Cl, CO and an adatom, a finer k-mesh than the energies' moved an energy of adsorption by up to 0.02 eV (1.1%), a wider cell (where the site was the same) by 0.01 eV (0.6%), and more held layers by 0.07 eV (3.0%), where the percentages are of those energies' mean size. Its low work function can bring the program's warning of density in the vacuum, but 7.5 Å more vacuum moved the energies of NH₃, NH₂ and Br by at most 0.001 eV (0.1% of their binding). Vibrations are taken on a rigid slab, so by the reduced mass the stretch of a bond to one of its N, other than H's, can be a quarter or more too low.", "method": "Plane-wave PAW DFT in our DFT code. rev-vdW-DF2 made the structures and vibrations, from starts that learned potentials proposed, and r²SCAN+rVV10, optB88-vdW and RPBE are single points on those structures. optB88-vdW is close kin to rev-vdW-DF2, so their agreement shows little, and RPBE has no dispersion, so it binds large fragments too weakly. A star marks what is adsorbed. Each fragment is alone in its cell on a clean face, where a film that grows is crowded and rough. Energies are electronic, with no zero-point energy unless they say so. The slab is Hf40N40, with its lowest 40 atoms held, in a cell of 1.03 nm² by 25 Å, with a dipole correction. Its k-mesh is 2×2 shifted for structures and 3×3 for energies, which are extrapolated from a Gaussian smearing of 0.2 eV. Each energy had a search for lower electronic states. rev-vdW-DF2's also tested for a magnet, and the other methods have spin only where it found one. Wavenumbers are with the slab held still, so by the reduced mass the stretch of a bond to one of its atoms is too low, by up to about half where that atom is much the lighter. Reactants and products are each at their lowest found, and apart, from runs that aren't among those timed here. For a metal complex that any cycle doses, a whole silane, H2, O2, O3 and N2O, that is only among the forms in which it lands from the gas. Atoms count as bonded within 1.22 times the sum of their covalent radii plus 0.1 Å, and hollows of different stacking aren't told apart.", "search": "The learned potential PET-MAD began 36 scans and 80 guesses with the bonds half made, and refined the lowest. Another learned potential climbed from 32 copies of the lowest tops. DFT tried 2 of the lowest paths, and a lower one may exist. Moves between sites and conformers are taken to be faster than the step. One calculator jumped between all these structures, which is the likely cause of any warning on its trajectory's energy.", "known_errors": ["Against 15 barriers of small molecules on Ru, Rh, Ir and NiAl, derived from measurements (three are those of functionals that match molecular beams, one of them RPBE), the mean absolute error was 0.41 eV (46% of the mean size) in rev-vdW-DF2, 0.50 (55%) in r²SCAN+rVV10, 0.35 (39%) in optB88-vdW and 0.16 (18%) in RPBE. On average rev-vdW-DF2 put the 7 from the gas 0.56 eV (77%) too low, the 5 splittings on the surface 0.29 eV (31%) too low and the 3 recombinations 0.28 eV (22%) too high. In rev-vdW-DF2, 29 differences between them of over 0.2 eV (0.87 on average) were 58% off, and 86% had the right sign. So rev-vdW-DF2 missed our pass mark (0.2 eV and 25%, with differences under 50% off and 85% right in sign). RPBE met it. Trends between faces are barely tested. No measured case had a halogen, a precursor or a large ligand, or was on Mo or a silicide.", "In all 26 whole reactions that were checked against tabulated enthalpies (of metal halides, carbonyls and RuO₄), all four methods put the way from the gaseous precursor to the film too far uphill, by a mean 1.6 to 1.9 eV a molecule (47% to 57% of the mean size). Their spread doesn't show this error, and how it's shared among the steps is unknown.", "A random 162 steps were searched again on PET-MAD alone, about three times as hard and from another seed. In rev-vdW-DF2 its top was over 0.1 eV lower (about 14% of a typical barrier) in 24, and that much higher in 11. Only 10 of the lower ones were converged saddles that lead to the products, and those were at most 0.5 eV lower.", "As a test of the program alone, VASP made r²SCAN+rVV10 single points on the same structures for 1099 steps of smaller fragments without spin. Its barriers differed from our DFT code's by a mean 0.004 eV (0.6% of their mean size), and by at most 0.03."], "outcome": "On the lowest proposed path DFT couldn't converge this step's saddle, so the barrier is only an estimate, which may be too high or too low. The top is no stationary point: DFT relaxed it with its reacting coordinates held where PET-MAD's path was highest, and with springs on any other bond within the adsorbate that was about to part. ", "in_rev-vdW-DF2": {"apart": {"HfCl4*": "Hf to 4 Hf and 1 N; Cl to 1 Hf (×4)", "H*": "H to 1 Hf", "HfCl3*": "Hf to 4 Hf and 1 N; Cl to 1 Hf (×3)"}, "at_the_top": {"bonds_to_the_slab_Å": {"Hf1–N(s)": [2.1], "Hf1–Hf(s)": [3.06, 3.15, 3.15, 3.22], "Cl2–Hf(s)": [2.64], "Cl3–Hf(s)": [2.63], "Cl4–Hf(s)": [2.6], "Cl5–Hf(s)": [2.77]}, "own_bonds_Å": {"Hf1–Cl2": 2.47, "Hf1–Cl3": 2.49, "Hf1–Cl4": 2.6, "Cl5–H6": 1.28}, "bader_charge_e": -0.82, "bader_charges_e": {"Hf1": 1.46, "Cl2": -0.71, "Cl3": -0.71, "Cl4": -0.71, "Cl5": -0.38, "H6": 0.22}, "work_function_eV": {"clean": 2.87, "with_it": 3.65}, "d_band_centre_of_the_bonded_atoms_when_clean_eV": 1.44, "largest_move_of_a_slab_atom_Å": 0.14, "wavenumbers_cm-1": "525i 310i 58 66 70 81 96 102 113 155 164 170 173 183 227 274 282 2539", "structure_Å": "Hf1 0.00 0.00 2.11; Cl2 2.17 -1.06 2.61; Cl3 -2.20 1.07 2.59; Cl4 -1.21 -2.25 2.58; Cl5 -0.01 4.55 2.65; H6 0.27 3.32 2.45; Hf(s) 2.02 -1.13 -0.03; Hf(s) -1.09 -2.17 -0.01; Hf(s) 0.99 1.97 -0.01; Hf(s) -2.12 0.94 -0.03; N(s) -0.06 -0.11 0.01; Hf(s) -0.06 4.96 -0.09"}}, "notes": ["HCl* has no energy, as it relaxed to Cl* + H*."], "doubts": ["Some of these results are doubtful; see the notes after them."], "notes_on_the_results": {"doubts": ["No minimum was found for HCl on this face, so the barrier leaves out the products. With HCl as a gas they lie 3.67 eV above the reactants in rev-vdW-DF2, and 0.76 eV above this top, so freeing it takes at least that much more."]}, "run_times": ["a search for a fragment's poses with the learned potential PET-MAD (85 atoms): 1,210 s on 16 vCPUs (Intel Xeon).", "a search for a step's saddles with the learned potential PET-MAD (86 atoms): 1,829 s on 16 vCPUs (AMD EPYC).", "rev-vdW-DF2 search for a saddle and its ends in our DFT code, with the learned potential PET-MAD choosing the steps, 2 runs (86 atoms): 708 to 2,920 s each on 16 vCPUs (AMD EPYC, Intel Xeon).", "rev-vdW-DF2 relaxation of a slab in our DFT code (80 atoms): 41 s on 16 vCPUs (AMD EPYC).", "rev-vdW-DF2 single point on a slab in our DFT code, with a search for lower electronic states, 3 runs (80 to 86 atoms): 50 to 641 s each on 16 vCPUs (AMD EPYC, Intel Xeon).", "r²SCAN+rVV10 single point on a slab in our DFT code, with a search for lower electronic states, 2 runs (80 to 86 atoms): 185 to 244 s each on 16 vCPUs (AMD EPYC).", "optB88-vdW single point on a slab in our DFT code, with a search for lower electronic states, 2 runs (80 to 86 atoms): 55 to 68 s each on 16 vCPUs (AMD EPYC).", "RPBE single point on a slab in our DFT code, with a search for lower electronic states, 2 runs (80 to 86 atoms): 60 to 92 s each on 16 vCPUs (AMD EPYC).", "searches for saddles and their ends with a learned potential, and not DFT (86 atoms): 25 s on one shared H100.", "rev-vdW-DF2 force constants of an adsorbate by finite differences in our DFT code (86 atoms): 1,038 s on 16 vCPUs (AMD EPYC)."]}